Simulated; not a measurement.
{"formula": "Ba2Ca2BiPO", "space_group": "I4mm", "property": "electronic permittivity and Born charges", "method": {"name": "HSE06 perturbation theory, with the ions held, on the structure from r²SCAN+rVV10", "program": "dft", "known_error": "In our tests of HSE06 on 19 crystals without moments, the electronic permittivity was typically 2% from the measured one, and at worst 35% too low."}, "notes": ["The indices and the reflectance, at normal incidence, hold well below the gap and above the vibrations, and the polarisability is by Clausius and Mossotti's relation. A single permittivity is a mean over directions, and the single index and the reflectance follow from the mean electronic permittivity. The principal indices are listed lowest first, and the birefringence is their spread.", "Tensors have x along a and y in the plane of a and b, and a Born tensor is that of the atom at its site's listed position, with a row for each direction of the field. An element's sites are numbered in the structure's order.", "The structure's stability wasn't tested in HSE06.", "The remaining notes are on the crystal's structure and ground state.", "The ground state's two gaps alone don't show whether spin–orbit coupling has inverted the bands.", "Without spin–orbit coupling, the gap in r²SCAN+rVV10 of a compound of Pb, Bi or Po can be far wider than the real one, as it is in PbTe and Bi₂Te₃.", "With spin–orbit coupling a gap in r²SCAN+rVV10 is usually too narrow, unless the bands are inverted, so it needn't be nearer the real one than the gap without."], "caution": "Some of these results are doubtful; see the notes after them.", "values": {"electronic_permittivity": 7.66, "refractive_index": 2.77, "principal_refractive_indices": [2.592, 2.851, 2.851], "birefringence": 0.259, "reflectance_below_the_gap": 0.22, "electronic_polarisability_Å3_per_formula_unit": 32.6, "electronic_permittivity_tensor": [[8.13, 0, 0], [0, 8.13, 0], [0, 0, 6.72]], "born_charges_e": [{"site": "Ba1", "mean": 2.67, "tensor": [[2.68, 0, 0], [0, 2.68, 0], [0, 0, 2.65]]}, {"site": "Ba2", "mean": 2.45, "tensor": [[2.68, 0, 0], [0, 2.68, 0], [0, 0, 1.99]]}, {"site": "Ca", "mean": 2.25, "tensor": [[2.7, 0, 0], [0, 1.91, 0], [0, 0, 2.13]]}, {"site": "Bi", "mean": -3.03, "tensor": [[-3.27, 0, 0], [0, -3.27, 0], [0, 0, -2.56]]}, {"site": "P", "mean": -3.44, "tensor": [[-3.47, 0, 0], [0, -3.47, 0], [0, 0, -3.38]]}, {"site": "O", "mean": -3.14, "tensor": [[-3.22, 0, 0], [0, -3.22, 0], [0, 0, -2.97]]}]}, "structure": {"cell": {"a": 4.769, "c": 17.398}, "sites": [["Ba", "2a", 0, 0, 0], ["Ba", "2a", 0, 0, 0.3401], ["Ca", "4b", 0, 0.5, 0.1563], ["Bi", "2a", 0, 0, 0.7905], ["P", "2a", 0, 0, 0.5407], ["O", "2a", 0, 0, 0.1526]], "relaxed_in": "r²SCAN+rVV10", "starting_structure": "a calculated one from the Open Quantum Materials Database"}, "ground_state": {"method": "r²SCAN+rVV10", "program": "dft", "energy_above_hull_meV_per_atom": 21, "magnetic_order": "none"}, "notes_on_the_results": {"notes": ["The DFT code puts the error of ε∞ from its k-points at 0.11, or 1.4% of its mean, which is within the 5% that we allow.", "Where the gap without exact exchange is narrow or closed, as it is here, HSE06's electronic permittivity can be far off.", "Spin–orbit coupling more than halves the gap in r²SCAN+rVV10, so these values, which leave it out, may be far off."]}, "run_times": {"this_property": ["HSE06 single point (7 atoms, 75 k-points): 25 s on 16 vCPUs (Intel Xeon).", "HSE06 DFPT permittivity and Born charges with their ground state (7 atoms, 75 k-points, 144-point k-mesh for the field's response in a reduced basis, 3×3×3 k-mesh for the exact exchange in that response): 34 min on 32 vCPUs (Intel Xeon).", "Together these used 18 vCPU-hours."]}}